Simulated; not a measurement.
{"formula": "CaY2Se4", "space_group": "Pnma", "property": "refractive index and optical absorption", "method": {"name": "r²SCAN+rVV10 by independent particles, moved to HSE06's gap, without excitons, local fields, phonons or spin–orbit coupling", "program": "dft", "known_error": "In our tests on 54 crystals with direct gaps over 1.2 eV, it missed the refractive index measured below the gap by 3% on average, while Abbe numbers were about a quarter too high, and absorption near the edge was often only half the measured."}, "notes": ["The onsets share the error of HSE06's gap. In our tests on 150 semiconductors to which it gave 1 to 4 eV, HSE06 missed the measured gap by 0.3 eV on average, and was up to about 1 eV too narrow in ionic ones.", "The remaining notes are on the crystal's structure and ground state.", "The gap in r²SCAN+rVV10 is typically 20 to 30% too narrow, by our tests."], "caution": "Some of these results are doubtful; see the notes after them.", "structure": {"cell": {"a": 13.46, "b": 4.038, "c": 13.689}, "sites": [["Ca", "4c", 0.13, 0.25, 0.0837], ["Y", "4c", 0.3525, 0.25, 0.2993], ["Y", "4c", 0.3924, 0.25, 0.9187], ["Se", "4c", 0.029, 0.25, 0.8844], ["Se", "4c", 0.2436, 0.25, 0.4779], ["Se", "4c", 0.2844, 0.25, 0.7374], ["Se", "4c", 0.4652, 0.25, 0.1195]], "relaxed_in": "r²SCAN+rVV10", "starting_structure": "a guess, made by putting other elements into another crystal's structure, and relaxing or resizing it with learned potentials"}, "values": {"refractive_index_at_long_wavelengths": 2.51, "electronic_permittivity": 6.31, "refractive_index_at_589_nm": 2.71, "refractive_index_at_589_nm_by_polarisation": {"along a": 2.72, "along b": 2.75, "along c": 2.65}, "birefringence_at_long_wavelengths": 0.073, "birefringence_at_589_nm": 0.102, "abbe_number": null, "onset_of_direct_absorption_at_1_per_μm_eV": 2.73, "onset_above_band_gap_eV": 0.8, "onset_of_direct_absorption_at_10_per_μm_eV": 3.4, "direct_absorption_at_589_nm_per_μm": 0.018, "efficiency_of_an_ideal_solar_cell_0.5_μm_thick_by_direct_absorption_percent": 7.4}, "ground_state": {"method": "r²SCAN+rVV10", "program": "dft", "energy_above_hull_meV_per_atom": 0, "magnetic_order": "none"}, "notes_on_the_results": {"notes": ["Every transition is moved up by 0.43 eV, which makes the least direct gap 1.94 eV, as in HSE06. That is also its band gap.", "The transition across r²SCAN+rVV10's least direct gap, at Γ, is forbidden or nearly so: its Kane energy 2|p|²/m is under 0.01 eV. The first transition at that point whose mean Kane energy is 1 eV or more lies 1.26 eV higher.", "Direct absorption that is under 1 per μm, but can still matter in a thick piece, begins at the least direct gap of 1.94 eV.", "Some polarisation reaches 1 per μm at 2.58 eV, and at 2.81 eV all of them do, a spread of 0.23 eV. By axis, it is first reached at 2.58 eV along a, 2.77 eV along b and 2.81 eV along c.", "Up to 9 eV, the mean ε₂, smoothed by 0.1 eV, has peaks of 9.5 at 4.2 eV and 8.8 at 6.5 eV.", "Light of 589 nm lies above the direct gap, so the index there is the real part of a complex one, which we haven't tested and which can change fast with the wavelength. The mean index rises by 0.1941 from 656 to 486 nm, for an Abbe number of 8.8, which doesn't count, since the crystal absorbs at or near those wavelengths.", "Sunlight (AM1.5G) offers 16.1 mA/cm² above the band gap of 1.94 eV, of which a film 500 nm thick on a mirror, with no reflection at its front, absorbs 5.0. With only the radiative loss of a perfect absorber with that gap, a film's efficiency would be 7.4%.", "Spin–orbit coupling, which is left out, narrows the band gap by 0.07 eV, and may move the onsets by as much.", "The remaining notes are on the crystal's structure and ground state.", "Only estimates put some other structures of this formula higher, so one may still be lower. They rest partly on stored DFT results in the DFT code's r²SCAN, shifted by a fit to the scale of the DFT code's r²SCAN+rVV10, and partly on a structure that a learned potential relaxed, and DFT didn't."]}, "run_times": {"this_property": ["HSE06 single point with band energies (28 atoms, 12 k-points, bands at 2 k-points): 59 s on 32 vCPUs (Intel Xeon).", "r²SCAN+rVV10 single point with independent-particle optics (28 atoms, 24 k-points, 385 bands, k·p interpolation between the k-points): 14 min on 4 vCPUs (Intel Xeon).", "r²SCAN+rVV10 single point with independent-particle optics (28 atoms, 24 k-points, 1 k-point for the optics, 110 empty bands): 45 s on 16 vCPUs (AMD EPYC).", "Together these used 99 vCPU-minutes."]}}